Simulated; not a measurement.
{"formula": "MgBeSn2As4", "space_group": "I-4", "property": "point defect", "of": {"defect": "Be vacancy"}, "method": {"name": "r²SCAN+rVV10 supercell at one k-point, searched from several starting structures in PBEsol, corrected for its size, and set against HSE06's band edges", "program": "VASP 6.6.1, with our DFT code for the band edges and the permittivity, and pydefect 0.10.1 for the correction"}, "notes": ["Charges from +2 to −2 were calculated, in a supercell of 48 atoms whose images lie 10.9 Å apart. There, at one mean-value k-point, away from Γ, VASP relaxed 20 defect structures with PBEsol, and then, with r²SCAN+rVV10, the best at each charge that the defect held. A relaxation stops, often at its first step in the second functional, once it is predicted to gain under 4 meV more in the first or 8 meV in the second, and that gain is counted. One that runs out of steps may have up to 50 meV left. The size correction (after Kumagai and Oba) uses a static permittivity of 13.0 to 13.3 by axis.", "At a charge of 0 or above, the vacancy's holes can bond the anions around it in many ways. So further starting structures brought those anions together, or moved one towards the empty site. The most promising new structures, if any, were also relaxed in r²SCAN+rVV10, and count where it finds them clearly lower. A still lower one isn't ruled out.", "The remaining notes are on the crystal's structure and ground state.", "With spin–orbit coupling a gap in r²SCAN+rVV10 is usually too narrow, so it needn't be nearer the real one than the gap without."], "caution": "Some of these results are doubtful; see the notes after them.", "values": {"host_band_gap_eV": 1.27, "stable_charges": [1, 0, -2], "transition_levels": [{"charges": "+1/0", "above_valence_band_eV": 0.38, "below_conduction_band_eV": 0.88}, {"charges": "0/-2", "above_valence_band_eV": 0.48, "below_conduction_band_eV": 0.78}], "formation_energy_with_fermi_level_at_valence_band_top_eV": {"+1": 1.24, "0": 1.62, "-1": 2.23, "-2": 2.58}, "formation_energy_with_fermi_level_in_mid_gap_eV": 1.32, "growth_for_these_energies": {"favours_the_defect": "most", "chemical_potentials_from_elements_at_0_K_eV": {"Be": -0.81}, "in_equilibrium_with": ["the phases into which the crystal would decompose, in its place", "solid BeSnAs₂ from the Materials Project", "solid SnAs from the Materials Project", "solid SnAs₃ (structure by analogy)"]}, "opposite_growth": {"chemical_potentials_from_elements_at_0_K_eV": {"Be": -0.56}, "in_equilibrium_with": ["the phases into which the crystal would decompose, in its place", "elemental Sn", "solid BeSnAs₂ from the Materials Project", "solid MgSnAs₂ from the Materials Project", "solid Mg₃As₂ from the Materials Project"], "adds_to_formation_energy_eV": 0.25}, "unpaired_electrons": {"+1": 1, "0": 0, "-2": 0}, "capture_of_a_carrier": {"charge_before": 0, "captures": "electron", "zero_phonon_line_eV": 0.66, "relaxation_energy_eV": 0.83, "mean_phonon_energy_meV": null, "huang_rhys_factor": null, "classical_barrier_to_nonradiative_capture_eV": null, "emission_peak_if_radiative_eV": null, "emission_width_at_300_K_eV": null}}, "structure": {"cell": {"a": 5.787, "c": 11.729}, "sites": [["Mg", "2a", 0, 0, 0], ["Be", "2c", 0, 0.5, 0.25], ["Sn", "2b", 0, 0, 0.5], ["Sn", "2d", 0, 0.5, 0.75], ["As", "8g", 0.2217, 0.273, 0.1341]], "relaxed_in": "r²SCAN+rVV10", "starting_structure": "a calculated one from the Open Quantum Materials Database"}, "ground_state": {"method": "r²SCAN+rVV10", "program": "our DFT code", "energy_above_hull_meV_per_atom": 23, "magnetic_order": "none"}, "notes_on_the_results": {"notes": ["Aligned by the mean electrostatic potential, HSE06's valence-band top lies 0.18 eV below r²SCAN+rVV10's, and its conduction-band bottom 0.17 eV above r²SCAN+rVV10's, whose gap is 0.91 eV with the supercell's settings. These values leave out spin–orbit coupling, which narrows the ground state's gap by 0.10 eV. Unless it is said below, a deep level stays put while those edges move, so its depth changes by that edge's shift.", "The level (0/−2) takes more than one electron at once (negative U), and there the charge −1 lies 0.13 eV higher.", "At a charge of −2, its 4 nearest As (at first 2.28 Å away) move about 0.15 Å inwards. At a charge of 0, one As atom nearby moves 2.1 Å, into the empty site, and then has 3 As at 2.47 to 2.50 Å. At a charge of +1, with one unpaired electron and 53% of the atoms' spin on two Sn and one As, one As atom nearby moves 2.1 Å, into the empty site, and then has 3 As at 2.49 Å.", "These energies put the crystal 23 meV per atom above its competing phases of other formulas, which is within the functional's error, so it is taken as level with them, which narrows the chemical potentials' range or fixes them.", "At a charge of 0 the defect can capture an electron from the conduction-band bottom, which frees 0.66 eV. The atoms then rearrange, by 21.2 amu^½ Å in mass-weighted distance, and give 0.83 eV to phonons, which is more than that, so it gives off no light. An atom moves by 1.5 Å or more, so that distance is too long if a like site lies nearer. By the forces that set off that motion, the phonons' mean energy is 8 meV, and so the Huang–Rhys factor is 108. The two states' parabolas cross 0.01 eV up, which is the classical barrier to capture without light. Any error in HSE06's gap passes into these energies. This capture is at the level (0/−1), 0.61 eV above the valence-band top and 0.66 eV below the conduction-band bottom. That isn't among the levels above, since the state at a charge of −1 misses being stable by 0.13 eV where it comes nearest. In that state, with one unpaired electron and 37% of the atoms' spin on two As, its 4 nearest As (at first 2.28 Å away) move about 0.15 Å inwards. One pair of parabolas doesn't describe so long a move, so the phonons' energy, the Huang–Rhys factor and the barrier can't be trusted. In our tests in GaN, this method's emission peaks were 0.15 to 0.9 eV too low.", "These numbers aren't settled, and are only for information. With the Fermi level at the valence-band top, the formation energy came out at 1.68 eV at a charge of +2.", "At a charge of 0 and +1 it has in effect become As on Be's site beside a vacancy of As. No barrier to that change was calculated, so a plain vacancy may persist, with other levels. Only the nearest neighbours are listed, so longer bonds may be left out.", "The remaining notes are on the crystal's structure and ground state.", "At its size, the gap in r²SCAN+rVV10 is typically 20 to 40% too narrow, by our tests, and can be under half the real one."], "on_the_method": {"known_error": "This sort of defect wasn't checked systematically, but donors' levels deeper than 0.1 eV were 0.4 eV from measured ones on average, and anion vacancies' 0.6 eV; formation energies were 0.5 eV off for Schottky and Frenkel pairs, nearly all in halides, and a like calculation of neutral oxygen vacancies was 0.8 eV off."}}, "run_times": {"this_property": ["Our DFT code, r²SCAN single point, 2 runs (8 atoms): 7 s (200 k-points) and 8 s (4×4×4 k-mesh) on 4 vCPUs.", "Our DFT code, r²SCAN single point with band energies, 2 runs (8 atoms, 128 k-points): 10 s (bands at 8 k-points) and 16 s (bands at 97 k-points) on 4 vCPUs.", "Our DFT code, HSE06 single point with band energies (8 atoms, 75 k-points, bands at 2 k-points): 49 s on 16 vCPUs (AMD EPYC).", "Our DFT code, r²SCAN single point with band energies (8 atoms, 5×5×5 k-mesh, bands at 4 k-points): 8 s on 4 vCPUs (Intel Xeon 6975P-C).", "Our DFT code, r²SCAN DFPT Γ-point phonons, permittivity and Born charges with their ground state (8 atoms, 128 k-points, 9×9×9 k-mesh for the density and further k-points of its own for the field's response): 9.2 min on 4 vCPUs (Intel Xeon Platinum 8259CL).", "pydefect, finite-size charge corrections, 20 runs: 2 to 3 s each on 4 vCPUs (AMD EPYC), summing to 45 s.", "Its runs, timed or not, include those on the perfect crystal, and any on an element, but not those behind its hull of competing phases."]}}